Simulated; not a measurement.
{"fragment": "Hacac", "formula": "C5H8O2", "abbreviations": {"Hacac": "acetylacetone (enol), C5H8O2"}, "face": "IrSi(011)", "about": "Part of a network of reactions for the thermal atomic layer deposition of IrSi on itself. The slab was cut from the crystal at rev-vdW-DF2's lattice (a = 5.556, b = 3.295, c = 6.265 Å), and is 7.4 Å thick, with its lowest 50% of atoms held and Si outermost. In rev-vdW-DF2 it had the lowest surface energy, by only 1 to 3%, of 38 endings of 9 low-index faces that aren't polar, each in its smallest cell, at chemical potentials midway between those of the film's equilibria with its two neighbouring solids. In rev-vdW-DF2's tests of this slab with Cl, CO and an adatom, a finer k-mesh than the energies' moved an energy of adsorption by up to 0.03 eV (1.6%), and more held layers by 0.07 eV (4.1%), where the percentages are of those energies' mean size.", "method": "Plane-wave PAW DFT. rev-vdW-DF2 made the structures and vibrations, from starts that learned potentials proposed, and r²SCAN+rVV10, optB88-vdW and RPBE are single points on those structures. optB88-vdW is close kin to rev-vdW-DF2, so their agreement shows little, and RPBE has no dispersion, so it binds large fragments too weakly. A star marks what is adsorbed. Each fragment is alone in its cell on a clean face, where a film that grows is crowded and rough. Energies are electronic, with no zero-point energy unless they say so. The slab is Ir48Si48, with its lowest 48 atoms held, in a cell of 1.57 nm² by 25 Å, with a dipole correction. Its k-mesh is 2×2 shifted for structures and 2×2 shifted for energies, which are extrapolated from a Gaussian smearing of 0.2 eV. Each energy had a search for lower electronic states. rev-vdW-DF2's also tested for a magnet, and the other methods have spin only where it found one. Free molecules and solids were relaxed in rev-vdW-DF2 too, in cells and meshes of their own, and each method has one cutoff for them and the slab. Atoms count as bonded within 1.22 times the sum of their covalent radii plus 0.1 Å, and hollows of different stacking aren't told apart. Wavenumbers are with the slab held still, so by the reduced mass the stretch of a bond to one of its atoms is too low, by up to about half where that atom is much the lighter.", "search": "The learned potential PET-MAD relaxed 112 starts, which were made by docking it at random sites. It then tried 96 changes to the lowest. Another learned potential relaxed 144 more starts. DFT relaxed 5 of the proposed structures.", "known_errors": ["Against 9 binding energies of H, O and small molecules on Ru, Rh and Ir, derived from measurements, the mean absolute error was 0.33 eV (29% of the mean size) in rev-vdW-DF2, 0.49 (43%) in r²SCAN+rVV10, 0.33 (29%) in optB88-vdW and 0.29 (25%) in RPBE. In rev-vdW-DF2, all of them were too strong. RPBE's error is mostly that of NH₃ and two alkanes, which it binds too weakly or not at all. In rev-vdW-DF2, 7 differences between them of over 0.2 eV (0.61 on average) were 25% off, and 100% had the right sign. So rev-vdW-DF2 missed our pass mark (0.2 eV and 25%, with differences under 50% off and 85% right in sign). Trends between faces are barely tested. No measured case had a halogen, a precursor or a large ligand, or was on Mo or a compound.", "A random 75 early fragments were searched again, about three times as hard and from another seed. In rev-vdW-DF2 that found a state over 0.1 eV lower (3% of a mean formation energy) in 6 of them, by at most 0.8 eV. The larger ones among them had had about 50 to 65 starts on PET-MAD, where later ones have 112."], "first_starts_that_became_something_else_on_PET-MAD": {"CH3CCHC(CH3)O* + OH*": 4, "acac* + H*": 1}, "adsorption_energy_eV": {"reaction": "Hacac(g) → Hacac*", "rev-vdW-DF2": -1.73, "r²SCAN+rVV10": -2.14, "optB88-vdW": -1.7, "RPBE": -0.3, "range": "1.84 eV, 125% of their mean size (0.44 eV without RPBE)", "signs": "agree"}, "formation_energy_eV": {"reaction": "5 CH4(g) + 2 H2O(g) → Hacac* + 8 H2(g)", "rev-vdW-DF2": 3.57, "r²SCAN+rVV10": 3.88, "optB88-vdW": 3.52, "RPBE": 5.82, "range": "2.30 eV, 55% of their mean size (0.36 eV without RPBE)", "signs": "agree"}, "desorption": {"about": "Whole, by detailed balance with an ideal gas, assuming that every collision sticks with no barrier, on 15 sites a nm². It may react sooner. The adsorbate's atoms vibrate harmonically on a rigid slab, with imaginary modes and those under 50 cm⁻¹ raised to that, which understates the entropy of what is loosely bound.", "°C": [200, 300, 400], "rev-vdW-DF2_zero_point_change_on_adsorbing_eV": 0.04, "free_energy_of_adsorption_at_10_Pa_eV": {"rev-vdW-DF2": [-0.23, 0.07, 0.37], "r²SCAN+rVV10": [-0.64, -0.34, -0.04], "optB88-vdW": [-0.2, 0.1, 0.41]}, "log10_rate_constant_per_s": {"rev-vdW-DF2": [1.4, 4.5, 6.6], "r²SCAN+rVV10": [-2.9, 0.9, 3.6], "optB88-vdW": [1.8, 4.8, 6.9], "range": [4.7, 3.9, 3.3]}, "unbound_at_this_structure_or_too_weakly_bound_for_a_rate_in": ["RPBE"]}, "in_rev-vdW-DF2": {"bonded": "C to 1 Ir; O to 1 Si; C to 1 Si", "bonds_to_the_slab_Å": {"C5–Ir(s)": [2.21], "O6–Si(s)": [1.72], "C7–Si(s)": [2.1]}, "own_bonds_Å": {"C1–C5": 1.51, "C5–O6": 1.48, "C5–C7": 1.53, "C7–C9": 1.41, "C9–C10": 1.49, "C9–O14": 1.31}, "bader_charge_e": -0.89, "bader_charges_e": {"C1": 0.04, "C5": 0.3, "O6": -1.27, "C7": -0.38, "C9": 0.66, "C10": 0.02, "O14": -1.11}, "work_function_eV": {"clean": 4.95, "with_it": 4.36}, "d_band_centre_of_the_bonded_atoms_when_clean_eV": -2.08, "largest_move_of_a_slab_atom_Å": 0.15, "wavenumbers_cm-1": "52 77 110 116 125 144 231 252 299 319 377 419 468 478 583 609 695 732 833 883 933 977 994 1011 1018 1053 1117 1165 1344 1348 1359 1402 1407 1410 1417 1443 1538 2817 2897 2933 2966 2999 3010 3027 3059", "poses_and_their_eV_above_it_on_the_structures_mesh": [["C to 1 Ir; O to 1 Si; C to 1 Si", 0.0], ["C to 1 Ir; O to 1 Si; C to 1 Si", 0.03], ["C to 1 Ir; O to 1 Si; C to 1 Si", 0.1], ["C to 1 Ir; O to 1 Si; C to 1 Si", 0.23], ["C to 1 Ir and 1 Si; O to 1 Si; C to 1 Si; C to 1 Ir", 0.39]], "structure_Å": "C1 0.00 0.00 2.25; H2 -1.00 -0.30 1.89; H3 0.07 -0.25 3.33; H4 0.11 1.09 2.13; C5 1.08 -0.74 1.49; O6 0.89 -2.18 1.74; C7 2.47 -0.30 1.97; H8 2.53 0.76 2.24; C9 3.37 -1.13 2.69; C10 4.67 -0.63 3.20; H11 4.77 0.46 3.07; H12 5.48 -1.12 2.63; H13 4.80 -0.90 4.25; O14 3.17 -2.41 2.85; H15 2.24 -2.61 2.47; Ir(s) 1.04 -0.48 -0.70; Si(s) 0.80 -2.76 0.12; Si(s) 3.33 -0.18 0.06"}, "run_times": ["a search for a fragment's poses with the learned potential PET-MAD (111 atoms): 978 s on 16 vCPUs (AMD EPYC).", "relaxations with a learned potential, and not DFT (111 atoms): 25 s on one shared H100.", "rev-vdW-DF2 relaxation of a slab, 6 runs (96 to 111 atoms): 55 to 406 s each on 16 vCPUs (AMD EPYC, Intel Xeon).", "rev-vdW-DF2 single point on a slab, with a search for lower electronic states, 3 runs (96 to 111 atoms): 29 to 266 s each on 16 vCPUs (AMD EPYC).", "r²SCAN+rVV10 single point on a slab, with a search for lower electronic states, 2 runs (96 to 111 atoms): 116 to 155 s each on 16 vCPUs (AMD EPYC).", "optB88-vdW single point on a slab, with a search for lower electronic states, 2 runs (96 to 111 atoms): 31 to 45 s each on 16 vCPUs (AMD EPYC).", "RPBE single point on a slab, with a search for lower electronic states, 2 runs (96 to 111 atoms): 21 to 24 s each on 16 vCPUs (AMD EPYC).", "rev-vdW-DF2 force constants of an adsorbate by finite differences in the DFT code, 3 runs (111 atoms): 574 to 645 s each on 16 vCPUs (AMD EPYC)."]}